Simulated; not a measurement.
{"formula": "SiSeS", "space_group": "Ima2", "property": "piezoelectric response", "method": {"name": "r²SCAN+rVV10, from the Berry phases and stresses of strained cells, the Born charges and the vibrations at Γ, at 0 K, with the response to a field in r²SCAN", "program": "dft", "known_error": "In our tests of r²SCAN on three crystals like wurtzite, d₃₃ was 2 to 20% from the measured one, and a soft crystal's coefficients, or those whose electrons' and atoms' parts largely cancel, can be much further off."}, "notes": ["The coefficients are the independent ones of one domain, in Voigt's notation, with x along a and y in the plane of a and b. e is for a held strain, and d for a free crystal. Both change sign in the inverted crystal.", "The remaining notes are on the crystal's structure and ground state.", "The gap in r²SCAN+rVV10 is typically 20 to 30% too narrow, by our tests."], "caution": "Some of these results are doubtful; see the notes after them.", "structure": {"cell": {"a": 5.672, "b": 5.731, "c": 9.7}, "sites": [["Si", "4a", 0, 0, 0], ["Se", "4b", 0.25, 0.2289, 0.1238], ["S", "4b", 0.25, 0.6974, 0.383]], "relaxed_in": "r²SCAN+rVV10", "starting_structure": "a calculated one from the Open Quantum Materials Database"}, "values": {"largest_longitudinal_e_C_per_m2": 0.02, "largest_longitudinal_d_pC_per_N": null, "largest_shear_d_pC_per_N": null, "size_of_hydrostatic_d_pC_per_N": 0.6, "largest_longitudinal_g_mV_m_per_N": null, "largest_thickness_coupling_k2_percent": 0.1, "largest_shear_thickness_coupling_k2_percent": 0.2, "largest_clamped_film_e31f_C_per_m2": 0.03, "largest_harvesting_figure_GPa": 0.02, "e_C_per_m2": {"e15": -0.01, "e24": 0.02, "e31": 0.0, "e32": 0.0, "e33": -0.02}, "d_pC_per_N": null, "elastic_constants_GPa": {"C11": 117, "C12": -1.0, "C13": 5.0, "C22": 14.4, "C23": 11.3, "C33": 13.9, "C44": 10.3, "C55": 5.5, "C66": 1.3}}, "ground_state": {"method": "r²SCAN+rVV10", "program": "dft", "energy_above_hull_meV_per_atom": 15, "magnetic_order": "none"}, "notes_on_the_results": {"notes": ["Strain coefficients, for a free crystal, as calculated but too unsure to count: d₁₅ = −2.5, d₂₄ = 1.5, d₃₁ = 0.3, d₃₂ = 4.1 and d₃₃ = −5.0 pC/N.", "The longitudinal e is largest in size along c, at −0.02 C/m². Of that, +0.03 comes from the electrons with the atoms held, and −0.05 from the atoms' shifts.", "A plate's most nearly longitudinal thickness vibration has a coupling k² of up to 0.1%, with the plate's normal along c. Along it, the static permittivity with the cell held is 4.2, and the stiffness against stretching is 14 GPa. A shear thickness vibration's k² is up to 0.2%, with the normal along (x, y, z) = (0.00, 0.59, 0.81). Its motion is along (x, y, z) = (0.00, 0.72, −0.69), with an e of 0.01 C/m² in size and a stiffness at zero field of 1.9 GPa. The static permittivity along that normal is 4.1.", "In a film that its substrate holds in the plane, the transverse coefficient e₃₁,f, which is the charge on its faces for a stretch in the plane, is up to 0.03 C/m² in size, with the film's normal along (x, y, z) = (0.00, 0.79, 0.62). The harvesting figure e₃₁,f²/ε is under 0.1 GPa.", "The strain coefficients d are too unsure to count one by one, since together they would change by more than a quarter with C₁₁, C₂₂, … C₆₆ each 1 GPa stiffer and the vibrations stiffer by their likely error. Most of that change comes from the elastic constants. So stiffened, the largest longitudinal d would be 3.6 pC/N, a plate's largest voltage coefficient g would be 96.5 mV m/N and the largest shear coefficient would be 5.1 pC/N. The hydrostatic coefficient, which is the polarisation that an equal pressure on all sides gives, is less sensitive, and is 0.6 pC/N in size. The least principal strain coefficient for a field along the polar axis is too unsure to count as a result, since a small error in the forces would change it by more than a quarter.", "No total e here reaches 0.1 C/m², and two programs' values can differ by 0.02 C/m², so e and the figures that follow from it are rough.", "Those oversensitive figures came out as follows: the largest longitudinal d 5.0 pC/N, a plate's largest g 134.7 mV m/N, the largest shear coefficient 7.3 pC/N and the least principal strain coefficient −4.1 pC/N."]}, "run_times": {"this_property": ["r²SCAN+rVV10 finite-difference Γ-point phonons with their ground state (6 atoms, 5×5×5 k-mesh): 29 s on 16 vCPUs (AMD EPYC).", "r²SCAN DFPT permittivity and Born charges with their ground state (6 atoms, 5×5×5 k-mesh, further k-points of its own for the field's response): 8 s on 16 vCPUs (AMD EPYC).", "r²SCAN+rVV10 single point with Berry-phase polarisation, 7 runs (6 atoms, 5×5×5 k-mesh): 11 to 15 s each on 4 vCPUs (AMD EPYC), summing to 95 s.", "Together these used 16 vCPU-minutes."]}}